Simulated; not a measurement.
{"formula": "BaZnTe2O7", "space_group": "Ama2", "property": "piezoelectric response", "method": {"name": "r²SCAN, from the Berry phases and stresses of strained cells, the Born charges and the vibrations at Γ, at 0 K", "program": "dft", "known_error": "In our tests of r²SCAN on three crystals like wurtzite, d₃₃ was 2 to 20% from the measured one, and a soft crystal's coefficients, or those whose electrons' and atoms' parts largely cancel, can be much further off."}, "notes": ["The coefficients are the independent ones of one domain, in Voigt's notation, with x along a and y in the plane of a and b. e is for a held strain, and d for a free crystal.", "The values leave out spin–orbit coupling.", "The remaining notes are on the crystal's structure and ground state.", "The gap of an oxide of Zn, Cd, In or tetravalent Sn in r²SCAN is often half the real one."], "values": {"largest_longitudinal_e_C_per_m2": 0.56, "largest_longitudinal_d_pC_per_N": 2.9, "largest_shear_d_pC_per_N": 4.1, "size_of_hydrostatic_d_pC_per_N": 0.4, "largest_longitudinal_g_mV_m_per_N": 16.7, "largest_thickness_coupling_k2_percent": 0.8, "largest_shear_thickness_coupling_k2_percent": 0.8, "largest_clamped_film_e31f_C_per_m2": 0.49, "largest_harvesting_figure_GPa": 1.4, "e_C_per_m2": {"e15": -0.04, "e24": -0.1, "e31": -0.35, "e32": -0.05, "e33": 0.56}, "d_pC_per_N": {"d15": -1.0, "d24": -3.6, "d31": -2.2, "d32": -0.2, "d33": 2.9}, "elastic_constants_GPa": {"C11": 233, "C12": 53.7, "C13": 59.9, "C22": 100, "C23": 32.7, "C33": 245, "C44": 28.0, "C55": 38.0, "C66": 30.6}}, "structure": {"cell": {"a": 5.56, "b": 15.405, "c": 7.323}, "sites": [["Ba", "4b", 0.25, 0.2105, 0], ["Zn", "4b", 0.25, 0.1152, 0.4838], ["Te", "4b", 0.25, 0.4223, 0.7385], ["Te", "4b", 0.25, 0.4266, 0.2547], ["O", "4a", 0, 0, 0.1287], ["O", "4b", 0.25, 0.3654, 0.4985], ["O", "4b", 0.25, 0.4841, 0.9669], ["O", "8c", 0.006, 0.1443, 0.6894], ["O", "8c", 0.0061, 0.3442, 0.8092]], "relaxed_in": "r²SCAN", "starting_structure": "a measured one from the Crystallography Open Database"}, "ground_state": {"method": "r²SCAN", "program": "dft", "energy_above_hull_meV_per_atom": 0, "magnetic_order": "none"}, "notes_on_the_results": {"notes": ["The longitudinal e is largest in size along c, at +0.56 C/m². Of that, +0.03 comes from the electrons with the atoms held, and +0.53 from the atoms' shifts.", "A plate's most nearly longitudinal thickness vibration has a coupling k² of up to 0.8%, with the plate's normal along c. Along it, the static permittivity with the cell held is 19.0, and the stiffness against stretching is 245 GPa. A shear thickness vibration's k² is up to 0.8%, with the normal along (x, y, z) = (0.62, 0.00, 0.79). Its motion is along (x, y, z) = (0.86, 0.00, −0.50), with an e of 0.33 C/m² in size and a stiffness at zero field of 84.7 GPa. The static permittivity along that normal is 17.5.", "In a film that its substrate holds in the plane, the transverse coefficient e₃₁,f, which is the charge on its faces for a stretch in the plane, is up to 0.49 C/m² in size, with the film's normal along c. With that normal, e₃₁,f is −0.49 C/m² for a stretch along (x, y, z) = (1.00, 0.00, 0.00), against −0.12 for one across that. Of the −0.49, +0.05 comes from the electrons with the atoms held, and −0.54 from the atoms' shifts, to which the vibration at 300 cm⁻¹ (86% O, by kinetic energy) gives −0.33. The harvesting figure e₃₁,f²/ε is up to 1.4 GPa, with the normal along c, where the film's relative permittivity is 19.1.", "In size, the largest longitudinal d is 2.9 pC/N, along c. The largest voltage coefficient g of a plate with electrodes on its faces, which is d over the free crystal's permittivity, both along its normal, is 16.7 mV m/N, along c. The largest shear coefficient of any cut is 4.1 pC/N in size, with the field along (x, y, z) = (0.55, 0.00, 0.83), and the shear in a plane that contains the field. The hydrostatic coefficient, which is the polarisation that an equal pressure on all sides gives, is 0.4 pC/N in size. For a field along the polar axis, in whichever sense gives the larger result, the least of the three principal strain coefficients is −2.2 pC/N."]}, "run_times": {"this_property": ["r²SCAN DFPT Γ-point phonons, permittivity and Born charges with their ground state (22 atoms, 48 k-points, further k-points of its own for the field's response): 2.1 min on 16 vCPUs (AMD EPYC).", "r²SCAN single point with Berry-phase polarisation, 4 runs (22 atoms, 80 k-points): 1.8 to 1.9 min each on 4 vCPUs (AMD EPYC), summing to 7.2 min.", "r²SCAN single point with Berry-phase polarisation, 3 runs (22 atoms, 80 k-points): 39 to 75 s each on 16 vCPUs (AMD EPYC), summing to 2.6 min.", "Together these used 1.7 vCPU-hours."]}}